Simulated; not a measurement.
{"formula": "RbCuRu2O8", "space_group": "R-3", "property": "band gap", "method": {"name": "HSE06, without phonons or spin–orbit coupling", "program": "dft", "known_error": "In our tests on 44 magnetic insulators of 3d metals, HSE06 missed the measured gap, mostly an edge of absorption, by 0.7 eV on average, and was usually too wide."}, "notes": ["An atomic sphere holds only a third to three quarters of a 4d or 5d ion's spin.", "Coordinates of k are in the reciprocal axes of the conventional cell.", "The remaining notes are on the crystal's structure and ground state.", "r²SCAN binds monovalent Cu in oxides too weakly against divalent Cu and the metal, by about 0.1 eV for each Cu atom in our test against measurement. So it makes Cu₂O unstable against CuO and Cu, though the real one is stable.", "Without a U, r²SCAN can turn an insulating oxide or halide with moments into a metal.", "r²SCAN can give a metal moments that are too large, or that the real one lacks, and can choose the wrong order."], "caution": "Some of these results are doubtful; see the notes after them.", "values": {"band_gap_eV": 0.43, "gap_type": "direct", "valence_top_at": "zone-boundary point k = (0, 0.5, 1)", "conduction_bottom_at": "zone-boundary point k = (0, 0.5, 1)", "least_direct_gap_eV": 0.43, "sizes_of_the_largest_moments_within_atomic_spheres_μB": {"Cu": 0.8, "Ru": 0.66, "O": 0.14}}, "structure": {"cell": {"a": 5.098, "c": 24.626}, "sites": [["Rb", "3a", 0, 0, 0], ["Cu", "3b", 0, 0, 0.5], ["Ru", "6c", 0, 0, 0.237], ["O", "6c", 0, 0, 0.3072], ["O", "18f", 0.0027, 0.3543, 0.119]], "relaxed_in": "r²SCAN", "starting_structure": "a calculated one from the Alexandria database"}, "ground_state": {"method": "r²SCAN", "program": "dft", "energy_above_hull_meV_per_atom": 60, "band_gap_eV": 0.0, "magnetic_order": "ferrimagnetic", "kind_of_order_is_decided_in_this_method": false}, "notes_on_the_results": {"notes": ["Both edges belong to the majority spin.", "HSE06 can hold up moments and open a false gap in a compound of a 4d or 5d metal that is really a metal, as many ruthenates and molybdates are.", "The remaining notes are on the crystal's structure and ground state.", "The magnetic order is undecided, since the lowest states are too close to rank with confidence.", "The ground state leaves out spin–orbit coupling, which is strong on Ru, and can change or remove the moments, and with them the order and any gap."]}, "run_times": {"this_property": ["HSE06 single point with band energies, 3 runs (12 atoms, 81 k-points, spin-polarised): from 63 s to 1.9 min (both of those: bands at 9 k-points) on 16 vCPUs, summing to 4.7 min.", "PBEsol+U single point, 7 runs (12 atoms, 16 k-points, spin-polarised): 6 to 13 s each on 4 vCPUs (Intel Xeon), summing to 76 s.", "PBEsol+U search for the lowest filling of the orbitals (12 atoms, 16 k-points, spin-polarised, light settings): 13 s on 4 vCPUs (Intel Xeon).", "Together these used 81 vCPU-minutes."]}}